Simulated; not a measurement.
{"formula": "BeAl2SiN4", "space_group": "I-42m", "property": "point defect", "of": {"defect": "N vacancy"}, "method": {"name": "HSE06 supercell at one k-point, with the atoms held where r²SCAN left them after a search in PBEsol, and corrected for its size", "program": "VASP 6.6.1, with our DFT code for the band gap and the permittivities, and pydefect 0.10.1 for the correction", "known_error": "Seven anion vacancies' levels were 0.5 eV from measured ones on average."}, "notes": ["Charges from +3 to −3 were calculated, in a supercell of 96 atoms whose images lie 9.9 Å apart. There, at one mean-value k-point, away from Γ, VASP relaxed 18 defect structures with PBEsol, and then, with r²SCAN, the best at each charge that the defect held. A relaxation stops, often at its first step in the second functional, once it is predicted to gain under 4 meV more in the first or 8 meV in the second, and that gain is counted. One that runs out of steps may have up to 50 meV left. The size correction (after Kumagai and Oba) uses a static permittivity of 8.1 to 8.8 by axis.", "The remaining notes are on the crystal's structure and ground state.", "The gap in r²SCAN is typically 20 to 30% too narrow, by our tests."], "caution": "Some of these results are doubtful; see the notes after them.", "structure": {"cell": {"a": 4.22, "c": 8.446}, "sites": [["Be", "2a", 0, 0, 0], ["Al", "4d", 0, 0.5, 0.25], ["Si", "2b", 0, 0, 0.5], ["N", "8i", 0.2435, 0.2435, 0.3831]], "relaxed_in": "r²SCAN", "starting_structure": "a calculated one from the Alexandria database"}, "values": {"host_band_gap_eV": 4.69, "stable_charges": [3, 2, 1, 0, -1], "transition_levels": [{"charges": "+3/+2", "above_valence_band_eV": 0.81, "below_conduction_band_eV": 3.88}, {"charges": "+2/+1", "above_valence_band_eV": 0.92, "below_conduction_band_eV": 3.77}, {"charges": "+1/0", "above_valence_band_eV": 4.16, "below_conduction_band_eV": 0.53}, {"charges": "0/-1", "above_valence_band_eV": 4.63, "below_conduction_band_eV": 0.06}]}, "ground_state": {"method": "r²SCAN", "program": "our DFT code", "energy_above_hull_meV_per_atom": 50, "magnetic_order": "none"}, "notes_on_the_results": {"notes": ["VASP then ran HSE06 on five of the defect's structures and on the perfect cell, with the atoms held. Those are the states that were stable in r²SCAN or might become so, and the hybrid hasn't tested any other charge. The valence-band top is the perfect cell's highest level, moved by r²SCAN's step from its k-point to the true top, and the gap of 4.7 eV is HSE06's by our DFT code.", "As the Fermi level rises through the gap, the defect's charge goes from +3 to +2, then +1, then 0, then −1. (+3/+2) lies 0.81 eV above the valence-band top and 3.88 eV below the conduction-band bottom. (+2/+1) lies 0.92 eV above the valence-band top and 3.77 eV below the conduction-band bottom. (+1/0) lies 4.16 eV above the valence-band top and 0.53 eV below the conduction-band bottom. (0/−1) lies 4.63 eV above the valence-band top and 0.06 eV below the conduction-band bottom.", "Counting from the valence-band top, the study from r²SCAN's energies, in the same gap, has (+3/+2) at 0.81 eV; (+2/+1) at 1.07 eV; (+1/0) at 4.23 eV.", "At a charge of +3, its nearest Si (at first 1.76 Å away) moves about 0.45 Å outwards, its nearest Be (at first 1.82 Å away) moves about 0.45 Å outwards, and its 2 nearest Al (at first 1.87 Å away) move about 0.4 Å outwards. At a charge of +2, with one unpaired electron and 57% of the atoms' spin on three N, one Si and two Al, its nearest Si (at first 1.76 Å away) moves about 0.25 Å outwards, its nearest Be (at first 1.82 Å away) moves about 0.4 Å outwards, and its 2 nearest Al (at first 1.87 Å away) move about 0.15 Å outwards. At a charge of +1, its nearest Si (at first 1.76 Å away) moves by under 0.05 Å on average, its nearest Be (at first 1.82 Å away) moves about 0.35 Å outwards, and its 2 nearest Al (at first 1.87 Å away) move about 0.05 Å inwards. At a charge of 0, with one unpaired electron and 30% of the atoms' spin on one Si, its nearest Si (at first 1.76 Å away) moves about 0.05 Å outwards, its nearest Be (at first 1.82 Å away) moves about 0.25 Å outwards, and its 2 nearest Al (at first 1.87 Å away) move about 0.15 Å inwards. At a charge of −1, its nearest Si (at first 1.76 Å away) moves about 0.05 Å outwards, its nearest Be (at first 1.82 Å away) moves about 0.15 Å outwards, and its 2 nearest Al (at first 1.87 Å away) move about 0.2 Å inwards.", "The charge +2 is stable by only 0.05 eV, which is within this method's error, so it may not be stable at all. The level (0/−1) lies so near the conduction-band bottom that the charge −1 may not be stable. HSE06 often makes so wide a gap too narrow, by a few tenths of an eV or, in the widest, by over 2 eV, so levels may lie further from one edge or both than is given, and one just inside the true gap may be missed."]}, "run_times": {"this_property": ["Our DFT code, r²SCAN single point (8 atoms, 128 k-points): 5 s on 4 vCPUs (Intel Xeon 6975P-C).", "Our DFT code, HSE06 single point with band energies (8 atoms, 75 k-points, bands at 1 k-point): 6 s on 16 vCPUs (Intel Xeon Platinum 8488C).", "Our DFT code, r²SCAN single point with band energies (8 atoms, 245 k-points, bands at 4 k-points): 7 s on 4 vCPUs (Intel Xeon Platinum 8259CL).", "Our DFT code, r²SCAN DFPT Γ-point phonons, permittivity and Born charges with their ground state (8 atoms, 128 k-points, further k-points of its own for the field's response): 20 s on 4 vCPUs (Intel Xeon Platinum 8124M).", "pydefect, finite-size charge corrections, 25 runs: 2 to 3 s each on 4 vCPUs, summing to 61 s.", "Its runs, timed or not, include those on the perfect crystal, and the semilocal search for the defect's structures."]}}